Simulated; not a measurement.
{"fragment": "Mo(CH3C(CH2)(CH3)N)((CH3)3CN)Cl2", "formula": "MoC8H17N2Cl2", "face": "Mo(110)", "about": "Part of a network of reactions for the thermal atomic layer deposition of Mo on itself. The slab was cut from the crystal at rev-vdW-DF2's lattice (a = 3.149 Å), and is 6.7 Å thick, with its lowest 50% of atoms held. In rev-vdW-DF2's tests of this slab with Cl, CO and an adatom, a finer k-mesh than the energies' moved an energy of adsorption by up to 0.03 eV (1.5%), a wider cell (where the site was the same) by 0.02 eV (0.8%), and more held layers by 0.02 eV (0.9%), where the percentages are of those energies' mean size. ", "method": "Plane-wave PAW DFT. rev-vdW-DF2 made the structures and vibrations, from starts that learned potentials proposed, and r²SCAN+rVV10, optB88-vdW and RPBE are single points on those structures. optB88-vdW is close kin to rev-vdW-DF2, so their agreement shows little, and RPBE has no dispersion, so it binds large fragments too weakly. A star marks what is adsorbed. Each fragment is alone in its cell on a clean face, where a film that grows is crowded and rough. Energies are electronic, with no zero-point energy unless they say so. The slab is Mo100, with its lowest 50 atoms held, in a cell of 1.75 nm² by 25 Å, with a dipole correction. Its k-mesh is 2×2 shifted for structures and 3×3 for energies, which are extrapolated from a Gaussian smearing of 0.2 eV. Each energy had a search for lower electronic states. rev-vdW-DF2's also tested for a magnet, and the other methods have spin only where it found one. Free molecules and solids were relaxed in rev-vdW-DF2 too, in cells and meshes of their own, and each method has one cutoff for them and the slab. Atoms count as bonded within 1.22 times the sum of their covalent radii plus 0.1 Å, and hollows of different stacking aren't told apart. Wavenumbers are with the slab held still, so by the reduced mass the stretch of a bond to one of its atoms is too low, by up to about half where that atom is much the lighter.", "search": "The learned potential PET-MAD relaxed 112 starts, which were made by docking it at random sites. It then tried 96 changes to the lowest. Another learned potential relaxed 144 more starts. DFT relaxed 5 of the proposed structures.", "known_errors": ["Against 9 binding energies of H, O and small molecules on Ru, Rh and Ir, derived from measurements, the mean absolute error was 0.33 eV (29% of the mean size) in rev-vdW-DF2, 0.49 (43%) in r²SCAN+rVV10, 0.33 (29%) in optB88-vdW and 0.29 (25%) in RPBE. In rev-vdW-DF2, all of them were too strong. RPBE's error is mostly that of NH₃ and two alkanes, which it binds too weakly or not at all. In rev-vdW-DF2, 7 differences between them of over 0.2 eV (0.61 on average) were 25% off, and 100% had the right sign. So rev-vdW-DF2 missed our pass mark (0.2 eV and 25%, with differences under 50% off and 85% right in sign). Trends between faces are barely tested. No measured case had a halogen, a precursor or a large ligand, or was on Mo or a compound.", "In all 26 whole reactions that were checked against tabulated enthalpies (of metal halides, carbonyls and RuO₄), all four methods put the way from the gaseous precursor to the film too far uphill, by a mean 1.6 to 1.9 eV a molecule (47% to 57% of the mean size). Their spread doesn't show this error, and how it's shared among the steps is unknown.", "A random 75 early fragments were searched again, about three times as hard and from another seed. In rev-vdW-DF2 that found a state over 0.1 eV lower (3% of a mean formation energy) in 6 of them, by at most 0.8 eV. The larger ones among them had had about 50 to 65 starts on PET-MAD, where later ones have 112."], "first_starts_that_became_something_else_on_PET-MAD": {"Mo(CH3C(CH2)(CH3)N)((CH3)3CN)Cl* + Cl*": 53, "Mo(CH3C(CH2)(CH3)N)((CH3)3CN)* + 2 Cl*": 14, "Mo(cyclo[C(CH3)2CH2N])((CH3)3CN)Cl2*": 2, "Mo(cyclo[C(CH3)2CH2N])((CH3)3CN)Cl* + Cl*": 2, "others": 7}, "formation_energy_eV": {"reaction": "Mo(solid) + 8 CH4(g) + 2 NH3(g) + 2 HCl(g) → Mo(CH3C(CH2)(CH3)N)((CH3)3CN)Cl2* + 11.5 H2(g)", "rev-vdW-DF2": -0.26, "r²SCAN+rVV10": 0.01, "optB88-vdW": -0.45, "RPBE": 5.02, "range": "5.47 eV, 381% of their mean size (0.46 eV without RPBE)", "signs": "differ, but only by RPBE's"}, "in_rev-vdW-DF2": {"bonded": "Mo to 4 Mo; C to 2 Mo; H to 1 Mo; N to 3 Mo; N to 2 Mo; Cl to 3 Mo; Cl to 2 Mo", "bonds_to_the_slab_Å": {"Mo1–Mo(s)": [2.51, 2.57, 2.66, 3.12], "C2–Mo(s)": [2.27, 2.43], "H3–Mo(s)": [2.04], "N14–Mo(s)": [2.16, 2.2, 2.32], "N28–Mo(s)": [2.08, 2.25], "Cl29–Mo(s)": [2.58, 2.65, 2.67], "Cl30–Mo(s)": [2.63, 2.71]}, "own_bonds_Å": {"C2–H3": 1.15, "C2–C5": 1.56, "C5–C6": 1.53, "C5–C10": 1.53, "Mo1–N14": 2.13, "C5–N14": 1.52, "C15–C19": 1.53, "C19–C20": 1.54, "C19–C24": 1.53, "Mo1–N28": 2.04, "C19–N28": 1.5, "Mo1–Cl29": 2.93, "Mo1–Cl30": 2.58}, "bader_charge_e": -2.64, "bader_charges_e": {"Mo1": 0.89, "C2": -0.44, "C5": 0.31, "C6": 0.01, "C10": 0.01, "N14": -1.21, "C15": -0.01, "C19": 0.33, "C20": -0.02, "C24": 0.01, "N28": -1.18, "Cl29": -0.63, "Cl30": -0.63}, "work_function_eV": {"clean": 4.84, "with_it": 3.85}, "d_band_centre_of_the_bonded_atoms_when_clean_eV": -0.2, "largest_move_of_a_slab_atom_Å": 0.2, "wavenumbers_cm-1": "62 86 88 91 98 114 122 124 145 150 168 176 183 197 208 211 218 228 236 243 249 272 296 303 329 359 372 391 409 435 476 499 505 528 551 575 616 750 759 800 879 882 893 900 907 909 970 982 996 1008 1076 1132 1143 1159 1185 1192 1202 1322 1326 1336 1354 1357 1373 1384 1399 1414 1417 1420 1431 1435 1442 1444 1450 2469 2755 2842 2850 2907 2913 2917 2954 2960 2973 2985 2990 2992 3005 3027 3031 3047", "poses_and_their_eV_above_it_on_the_structures_mesh": [["Mo to 4 Mo; C to 2 Mo; H to 1 Mo; N to 3 Mo; N to 2 Mo; Cl to 3 Mo; Cl to 2 Mo", 0.0], ["Mo to 3 Mo; C to 2 Mo; H to 1 Mo; N to 3 Mo (×2); Cl to 3 Mo; Cl to 2 Mo", 0.14], ["Mo to 4 Mo; C to 2 Mo; H to 1 Mo; N to 2 Mo; N to 1 Mo; Cl to 2 Mo; Cl to 1 Mo", 0.31], ["Mo to 3 Mo; C to 3 Mo; C to 1 Mo; N to 3 Mo; N to 2 Mo; Cl to 3 Mo; Cl to 2 Mo", 0.33], ["Mo to 4 Mo; C to 3 Mo; H to 1 Mo; C to 1 Mo; N to 3 Mo (×2); Cl to 3 Mo (×2)", 0.43]], "structure_Å": "Mo1 0.00 0.00 1.93; C2 4.46 0.52 1.86; H3 4.73 -0.58 1.99; H4 5.30 1.02 2.38; C5 3.12 0.71 2.65; C6 2.98 -0.39 3.72; H7 2.01 -0.33 4.23; H8 3.78 -0.26 4.47; H9 3.08 -1.38 3.27; C10 3.11 2.08 3.35; H11 3.18 2.90 2.62; H12 2.20 2.21 3.95; H13 3.97 2.15 4.02; N14 2.02 0.58 1.61; C15 -0.14 3.89 3.12; H16 -0.48 4.61 2.33; H17 0.93 3.68 2.97; H18 -0.27 4.42 4.07; C19 -0.99 2.62 3.07; C20 -0.62 1.67 4.23; H21 -1.33 0.83 4.28; H22 -0.67 2.20 5.20; H23 0.41 1.29 4.13; C24 -2.46 3.00 3.22; H25 -3.12 2.13 3.09; H26 -2.64 3.43 4.22; H27 -2.76 3.77 2.48; N28 -0.75 1.89 1.78; Cl29 1.13 -2.70 2.06; Cl30 -2.31 -1.07 2.33; Mo(s) 1.70 -0.95 0.12; Mo(s) 0.80 1.68 0.16; Mo(s) -1.13 -1.08 -0.02; Mo(s) -1.95 1.62 0.10; Mo(s) 4.55 -1.04 0.00; Mo(s) 3.48 1.51 0.07; Mo(s) 2.64 -3.56 0.06; Mo(s) -0.14 -3.59 0.00; Mo(s) -3.80 -0.96 0.08"}, "run_times": ["a search for a fragment's poses with the learned potential PET-MAD (130 atoms): 1,304 s on 16 vCPUs (AMD EPYC).", "relaxations with a learned potential, and not DFT (130 atoms): 31 s on one shared H100.", "rev-vdW-DF2 relaxation of a slab, 6 runs (100 to 130 atoms): 112 to 1,296 s each on 16 vCPUs (AMD EPYC, Intel Xeon).", "rev-vdW-DF2 single point on a slab, with a search for lower electronic states, 3 runs (100 to 130 atoms): 64 to 914 s each on 16 vCPUs (AMD EPYC, Intel Xeon).", "r²SCAN+rVV10 single point on a slab, with a search for lower electronic states, 2 runs (100 to 130 atoms): 253 to 350 s each on 16 vCPUs (AMD EPYC).", "optB88-vdW single point on a slab, with a search for lower electronic states, 2 runs (100 to 130 atoms): 78 to 291 s each on 16 vCPUs (AMD EPYC, Intel Xeon).", "RPBE single point on a slab, with a search for lower electronic states, 2 runs (100 to 130 atoms): 63 to 199 s each on 16 vCPUs (AMD EPYC, Intel Xeon).", "rev-vdW-DF2 force constants of an adsorbate by finite differences in the DFT code, 5 runs (130 atoms): 1,335 to 4,141 s each on 16 vCPUs (AMD EPYC, Intel Xeon)."]}